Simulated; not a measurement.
{"formula": "Ag2MnCl4", "space_group": "I-42m", "property": "refractive index and optical absorption", "method": {"name": "r²SCAN+U+rVV10 by independent particles, moved to HSE06's gap, without excitons, local fields, phonons or spin–orbit coupling", "program": "dft", "known_error": "We have no test on magnets, and in our tests on 54 other crystals with direct gaps over 1.2 eV, it missed the refractive index measured below the gap by 3% on average."}, "notes": ["In a magnet one shift for all transitions is crude, and those within an ion's own shell, which colour many such crystals, are missing.", "The onsets share the error of HSE06's gap. We have no test on such magnets, and in our tests on 44 magnetic insulators of 3d metals HSE06 missed the measured gap by 0.7 eV on average.", "The remaining notes are on the crystal's structure and ground state.", "In our tests on five chlorides and bromides, the gap in r²SCAN with a U was up to 1.5 eV too narrow.", "r²SCAN+U+rVV10 can choose the wrong magnetic order, or give one to a crystal that really has none."], "caution": "The crystal's structure or ground state is in some doubt; see the notes after the results.", "values": {"refractive_index_at_long_wavelengths": 1.81, "electronic_permittivity": 3.29, "refractive_index_at_589_nm": 1.85, "refractive_index_at_589_nm_by_polarisation": {"across c": 1.83, "along c": 1.89}, "birefringence_at_long_wavelengths": 0.048, "birefringence_at_589_nm": 0.054, "abbe_number": 30, "onset_of_direct_absorption_at_1_per_μm_eV": 3.72, "onset_above_band_gap_eV": 0.05, "onset_of_direct_absorption_at_10_per_μm_eV": 5.42, "direct_absorption_at_589_nm_per_μm": 0, "efficiency_of_an_ideal_solar_cell_0.5_μm_thick_by_direct_absorption_percent": 0.5}, "structure": {"cell": {"a": 5.434, "c": 12.108}, "sites": [["Ag", "4d", 0, 0.5, 0.25], ["Mn", "2a", 0, 0, 0], ["Cl", "8i", 0.2577, 0.2577, 0.1087]], "relaxed_in": "r²SCAN+U+rVV10 (U = 1.7 eV on Mn)", "starting_structure": "a calculated one from the Alexandria database"}, "ground_state": {"method": "r²SCAN+U+rVV10", "program": "dft", "energy_above_hull_meV_per_atom": 96, "magnetic_order": "antiferromagnetic", "kind_of_order_is_decided_in_this_method": false}, "notes_on_the_results": {"notes": ["Every transition is moved up by 1.06 eV, which makes the least direct gap 3.66 eV, as in HSE06. That is also its band gap.", "The transition across r²SCAN+U+rVV10's least direct gap is allowed: its Kane energy 2|p|²/m is 1.31 eV, as a mean over polarisations (1.9 across c and 0.06 along c). That is summed over the 2 transitions within about 0.03 eV of the lowest.", "Some polarisation reaches 1 per μm at 3.69 eV, and at 3.87 eV all of them do, a spread of 0.18 eV. By axis, it is first reached at 3.69 eV across c and 3.86 eV along c.", "Up to 11 eV, the mean ε₂, smoothed by 0.1 eV, has peaks of 1.9 at 6.4 eV and 4.9 at 9.1 eV.", "The remaining notes are on the crystal's structure and ground state.", "The crystal's relaxation moved far from the starting structure.", "Another structure of this formula, one built by analogy in space group Cmmm, lies 80 meV per atom below the crystal.", "The magnetic order is undecided, since the lowest states are too close to rank with confidence.", "The gap depends on the order: in r²SCAN+U+rVV10 and on the same k-points, another state, with a net moment of 5.0 μB per formula unit, has a gap that is 0.25 eV narrower."]}, "run_times": {"this_property": ["HSE06 single point with band energies (14 atoms, 25 k-points, bands at 5 k-points, spin-polarised): 65 s on 16 vCPUs (Intel Xeon).", "r²SCAN+U+rVV10 single point with independent-particle optics (14 atoms, 128 k-points, 64-point k-mesh for the optics, 156 bands, k·p interpolation between the k-points, spin-polarised): 1.8 min on 16 vCPUs (Intel Xeon).", "r²SCAN+U+rVV10 single point with independent-particle optics (14 atoms, 128 k-points, 1 k-point for the optics, 39 empty bands, spin-polarised): 96 s on 16 vCPUs (Intel Xeon).", "Together these used 71 vCPU-minutes."]}}